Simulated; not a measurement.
{"formula": "Li2CoSnS4", "space_group": "Pc", "property": "altermagnetism and spin splitting", "method": {"name": "r²SCAN", "program": "dft", "known_error": "Its classing of a given order agreed with a second analysis for all 137 antiferromagnets in our tests, so it is as sure as the calculated order and structure."}, "notes": ["These values belong to the calculated collinear order, which may well not be the real one, and another order would have others.", "The values leave out spin–orbit coupling.", "The remaining notes are on the crystal's structure and ground state.", "r²SCAN can choose the wrong magnetic order, or give one to a crystal that really has none."], "caution": "The crystal's structure or ground state is in some doubt; see the notes after the results.", "values": {"is_altermagnet": false, "largest_spin_moment_within_a_sphere_μB": 2.37, "best_other_order_less_best_altermagnet_meV_per_magnetic_atom": -1.3}, "structure": {"cell": {"a": 6.365, "b": 6.707, "c": 10.184, "beta": 128.68}, "sites": [["Li", "2a", 0, 0.1628, 0], ["Li", "2a", 0.2536, 0.3359, 0.753], ["Co", "2a", 0.5018, 0.1725, 0.5041], ["Sn", "2a", 0.7454, 0.3282, 0.2501], ["S", "2a", 0.1354, 0.1752, 0.4995], ["S", "2a", 0.3767, 0.3169, 0.2607], ["S", "2a", 0.6195, 0.1504, 0.0041], ["S", "2a", 0.8565, 0.3306, 0.7406]], "relaxed_in": "r²SCAN", "starting_structure": "a measured one from the Crystallography Open Database"}, "ground_state": {"method": "r²SCAN", "program": "dft", "energy_above_hull_meV_per_atom": 0, "magnetic_order": "antiferromagnetic"}, "notes_on_the_results": {"notes": ["In the calculated order, spins are opposed in half of the Co–Co pairs at 5.59 Å and in none at 6.37 Å. The real crystal's pattern can be another.", "It isn't an altermagnet, since a translation takes one spin's atoms to the other's, which makes the two spins' bands the same at every k-point. Of the orders that were searched, the best altermagnet lies 1.3 meV per Co higher. That compares the best order of each sort on the structure and k-points of the search's rougher runs, and so leaves out what each gains by relaxing.", "The remaining notes are on the crystal's structure and ground state.", "Without a U, the gap in r²SCAN of a compound with moments on an open d shell can be several times too narrow."]}}